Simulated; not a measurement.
{"material": "amorphous SiO₂/largely crystalline HfO₂ with an oxide layer of 75% V and 25% Nb", "family": "dipole layers between amorphous silica and largely crystalline hafnia", "design": {"dopant": "V", "codopant": "Nb", "share": 25}, "added_cations_1e14_per_cm2": {"Nb": 1.81, "V": 5.44}, "method": "Learned potentials made this structure. NEP89 quenched the two films, and PET-MAD relaxed them, and then, with every mass set to 25 u, melted the middle of the stack at 5000 K, held it at 3200 K for 4.5 ps, cooled it to 1400 K in 9 ps and then to 100 K, and relaxed it. r²SCAN at 500 eV (PAW, Γ point, dipole correction) then relaxed it for up to 12 steps, towards 0.12 eV/Å. Atoms tagged 0 stayed where the potentials put them, and those tagged 2 moved as one body. The undoped stacks' and crystalline oxides' values were calculated beforehand in the DFT code, with the same PAW files. A threshold shift is the vacuum step of a blank, which is the same stack with a layer of HfO₂, less this stack's.", "check_against_measurements": "This method missed its check: for six elements, differences between mean shifts were 0.32 V off, where 0.25 was allowed and predicting no change gives 0.44. That supports a large change's direction, and not its size. The other quantities are unchecked. No measured shift was compared for Nb. No measured shift was compared for V.", "limits": "There is no silicon channel, gate metal or fixed charge, and the layer was put at the interface by hand. The potentials have no explicit long-range electrostatics. PET-MAD's energies favour large dipoles more than r²SCAN's do, so it probably exaggerates differences between layers. The slab's free faces can set its gap. The melt's height is fixed by an assumed volume for each oxide, which the added thickness mostly repeats.", "note": "This is one small glass. Its step scatters from glass to glass by 0.6 to 1.2 V, depending on the layer, so only the mean of many is a prediction. A state's shares are as the DFT code divides it among the atoms, and another division would give other shares.", "zero_of_the_shifts": "The blank only adds HfO₂ to HfO₂, which should shift nothing, yet its vacuum step lies 0.26 ± 0.05 V from that of the stack with no layer, for an unknown cause. So the zero of these shifts is unsure by about that much, and those from the blank were mostly more negative than the measured ones.", "threshold_shift_of_all_cells_V": {"mean": -0.271, "standard_error": 0.072, "cells": 125, "mean_from_the_stack_with_no_layer": -0.012}, "r2SCAN": {"vacuum_step_hafnia_less_silica_eV": -1.514, "slab_gap_eV": 2.092, "highest_filled_state_shares": {"Si": 0.0, "O": 0.96, "Hf": 0.03, "Nb": 0.0, "V": 0.01}, "lowest_empty_state_shares": {"Si": 0.01, "O": 0.26, "Hf": 0.02, "Nb": 0.01, "V": 0.71}, "threshold_shift_V": -0.026, "largest_force_left_eV_per_angstrom": 0.119, "dopants": {"Nb": {"effective_coordination_number": 3.9, "oxygen_bond_angstrom": 1.871, "share_of_its_oxygens_on_Si": 0.44, "share_of_its_oxygens_on_Hf": 0.0}, "V": {"effective_coordination_number": 3.99, "oxygen_bond_angstrom": 1.723, "share_of_its_oxygens_on_Si": 0.13, "share_of_its_oxygens_on_Hf": 0.65}}, "Si_O_Si_bridges": 43, "oxygens_on_one_Si": 10, "O_O_bonds": 0}, "structure_from_the_learned_potentials": {"cell_angstrom": [10.5, 10.5, 31.0], "elements": "Si O Si O O O O Si Si Si O Si Si O O O O O Si O O O Si Si O O Si O O Si Si O Si O O O O O Si O O Si O O O O O Si Si O O O O Si Si O O O O O O Si Si O O O O Si O Si O O O Hf Hf O Hf Hf O Hf Hf O O O O O O O O O Hf Hf Hf O O O O O O O Hf Hf Hf Hf O O O O Hf O O O Hf O O Hf O O O O O Hf O O O O O Hf O O O O Hf O Hf Hf Hf Hf O O O O O Hf O O O O O O O Nb O V O O O O V V Nb O O V O O V V O O O O", "tags": "1111100100001101100111010101011000010011100001010010110000011100101110112221112112112111112221111212111212121111121222121121221211121111121112211111111111111111111111111111", "positions_angstrom": [[7.545, 5.597, 10.126], [0.225, 10.158, 12.501], [1.739, 4.243, 10.969], [0.279, 6.08, 17.607], [7.201, 0.341, 10.094], [4.228, 0.771, 6.406], [3.615, 0.023, 8.761], [10.372, 6.474, 10.567], [8.544, 1.323, 6.522], [1.654, 8.799, 7.026], [7.317, 7.693, 6.504], [6.32, 3.353, 6.558], [7.091, 4.824, 12.802], [7.61, 3.994, 9.76], [10.498, 6.438, 8.948], [6.598, 5.605, 11.453], [8.789, 6.385, 10.784], [3.289, 8.769, 6.857], [4.272, 9.977, 7.376], [2.981, 8.924, 11.475], [2.505, 0.979, 13.469], [7.686, 5.934, 13.817], [1.027, 1.058, 6.238], [6.129, 3.303, 9.526], [3.034, 5.487, 8.423], [5.689, 2.258, 10.69], [7.544, 6.204, 7.146], [0.5, 7.76, 11.334], [8.376, 9.32, 8.386], [6.346, 0.894, 11.324], [8.672, 2.158, 12.904], [3.107, 3.1, 7.532], [0.102, 6.146, 7.368], [7.594, 2.522, 5.974], [7.888, 10.376, 6.106], [9.883, 1.947, 11.794], [9.104, 5.886, 6.839], [1.35, 9.315, 8.568], [2.241, 2.6, 13.509], [9.804, 10.402, 10.173], [0.473, 5.172, 11.312], [2.081, 4.222, 8.068], [1.308, 1.248, 7.843], [0.946, 4.78, 7.06], [2.177, 1.953, 5.459], [1.954, 3.044, 11.997], [8.712, 1.345, 8.167], [2.139, 10.178, 14.367], [7.343, 9.203, 7.106], [6.665, 4.953, 6.566], [7.343, 1.266, 12.541], [1.139, 9.95, 5.979], [5.34, 10.168, 11.673], [3.973, 5.656, 9.773], [8.544, 0.18, 9.29], [5.803, 9.532, 7.498], [6.145, 2.661, 8.037], [0.892, 7.412, 6.718], [7.179, 6.339, 8.725], [8.265, 3.718, 12.678], [1.488, 3.667, 9.473], [0.205, 0.666, 11.246], [2.012, 0.276, 8.954], [4.918, 3.121, 5.721], [3.05, 5.197, 11.025], [10.025, 1.533, 5.877], [1.617, 0.81, 10.439], [0.429, 8.573, 12.738], [5.109, 4.545, 9.514], [3.613, 2.255, 6.232], [4.6, 7.103, 10.24], [7.899, 7.887, 15.736], [2.03, 9.649, 23.692], [9.036, 7.978, 24.822], [0.297, 5.541, 23.214], [0.282, 3.59, 22.214], [9.062, 2.639, 22.652], [0.156, 1.787, 15.739], [9.045, 4.552, 23.719], [2.003, 7.822, 21.036], [5.332, 8.07, 21.091], [7.286, 6.733, 24.95], [1.481, 9.148, 19.377], [7.355, 1.119, 22.434], [5.534, 1.586, 24.396], [5.573, 4.547, 20.182], [5.562, 9.853, 19.97], [10.135, 8.507, 17.24], [7.042, 3.729, 18.004], [2.033, 1.242, 20.724], [3.777, 0.25, 24.229], [7.278, 0.25, 24.24], [5.533, 7.986, 24.815], [6.876, 6.266, 18.052], [3.743, 3.683, 21.964], [8.981, 9.646, 20.048], [0.307, 8.836, 21.588], [3.788, 9.172, 25.532], [4.972, 7.504, 19.118], [9.036, 1.582, 24.412], [0.325, 0.091, 20.466], [0.31, 5.251, 19.492], [3.998, 0.702, 20.252], [3.797, 5.545, 23.212], [3.749, 6.346, 21.274], [2.035, 1.586, 24.394], [7.33, 6.32, 21.274], [2.025, 7.079, 23.015], [7.371, 4.983, 19.738], [3.887, 1.193, 22.413], [9.115, 1.701, 20.666], [4.336, 7.627, 13.579], [2.009, 2.525, 22.48], [5.547, 4.558, 23.709], [2.586, 7.538, 16.146], [0.276, 0.248, 24.239], [5.527, 7.078, 23.01], [3.786, 6.731, 24.953], [8.962, 6.71, 19.363], [0.282, 9.168, 25.54], [2.018, 6.631, 19.353], [7.269, 0.249, 20.55], [7.276, 9.171, 25.541], [6.91, 3.118, 15.383], [2.046, 4.556, 23.711], [0.287, 6.727, 24.959], [7.378, 3.687, 22.012], [7.301, 5.542, 23.212], [0.226, 1.046, 22.412], [5.152, 7.934, 16.393], [8.599, 5.204, 16.271], [5.535, 9.651, 23.68], [3.608, 4.74, 19.892], [3.584, 9.08, 21.25], [1.368, 7.864, 17.768], [8.892, 6.98, 17.278], [5.549, 2.654, 22.532], [2.032, 7.981, 24.821], [0.219, 6.249, 21.255], [9.194, 3.944, 19.459], [1.797, 2.334, 17.051], [9.039, 7.075, 23.014], [9.03, 9.645, 23.695], [8.958, 7.876, 21.1], [9.167, 1.734, 14.378], [9.728, 7.937, 13.605], [5.688, 1.751, 20.687], [3.769, 2.711, 19.13], [7.181, 8.861, 21.541], [3.441, 3.442, 14.141], [0.987, 2.934, 14.447], [4.56, 8.396, 11.736], [4.077, 5.422, 18.013], [5.218, 6.636, 17.686], [1.73, 4.051, 19.996], [10.416, 1.05, 18.596], [1.745, 8.713, 13.723], [9.319, 2.684, 17.046], [3.348, 1.978, 17.62], [8.032, 7.624, 14.042], [5.05, 3.802, 15.062], [3.534, 0.388, 18.201], [5.127, 5.42, 15.794], [7.923, 3.704, 16.601], [5.754, 4.119, 13.315], [4.506, 2.464, 16.429], [3.91, 8.107, 15.216], [9.095, 2.049, 18.89], [1.063, 0.048, 15.496], [6.976, 8.456, 13.154], [7.71, 1.146, 18.658], [3.604, 9.793, 15.078]]}, "structure_after_r2SCAN": {"cell_angstrom": [10.5, 10.5, 31.0], "elements": "Si O Si O O O O Si Si Si O Si Si O O O O O Si O O O Si Si O O Si O O Si Si O Si O O O O O Si O O Si O O O O O Si Si O O O O Si Si O O O O O O Si Si O O O O Si O Si O O O Hf Hf O Hf Hf O Hf Hf O O O O O O O O O Hf Hf Hf O O O O O O O Hf Hf Hf Hf O O O O Hf O O O Hf O O Hf O O O O O Hf O O O O O Hf O O O O Hf O Hf Hf Hf Hf O O O O O Hf O O O O O O O Nb O V O O O O V V Nb O O V O O V V O O O O", "tags": "1111100100001101100111010101011000010011100001010010110000011100101110112221112112112111112221111212111212121111121222121121221211121111121112211111111111111111111111111111", "positions_angstrom": [[7.507, 5.581, 10.127], [0.193, 10.226, 12.503], [1.703, 4.231, 10.971], [-0.093, 5.964, 17.635], [7.185, 0.339, 10.067], [4.228, 0.771, 6.406], [3.615, 0.023, 8.761], [10.332, 6.484, 10.562], [8.544, 1.323, 6.522], [1.654, 8.799, 7.026], [7.317, 7.693, 6.504], [6.32, 3.353, 6.558], [6.996, 4.818, 12.807], [7.584, 3.979, 9.776], [10.498, 6.438, 8.948], [6.542, 5.599, 11.45], [8.754, 6.355, 10.784], [3.289, 8.769, 6.857], [4.272, 9.977, 7.376], [2.956, 8.902, 11.661], [2.366, 1.017, 13.568], [7.691, 5.929, 13.777], [1.027, 1.058, 6.238], [6.104, 3.295, 9.523], [3.034, 5.487, 8.423], [5.642, 2.241, 10.67], [7.544, 6.204, 7.146], [0.388, 7.785, 11.368], [8.376, 9.32, 8.386], [6.281, 0.853, 11.276], [8.565, 2.132, 12.865], [3.107, 3.1, 7.532], [0.102, 6.146, 7.368], [7.594, 2.522, 5.974], [7.888, 10.376, 6.106], [9.788, 1.96, 11.755], [9.104, 5.886, 6.839], [1.35, 9.315, 8.568], [2.069, 2.634, 13.553], [9.795, 10.388, 10.179], [0.474, 5.207, 11.308], [2.081, 4.222, 8.068], [1.308, 1.248, 7.843], [0.946, 4.78, 7.06], [2.177, 1.953, 5.459], [1.814, 3.032, 12.02], [8.712, 1.345, 8.167], [1.912, 10.201, 14.408], [7.343, 9.203, 7.106], [6.665, 4.953, 6.566], [7.262, 1.207, 12.511], [1.139, 9.95, 5.979], [5.278, 10.13, 11.612], [3.953, 5.643, 9.791], [8.544, 0.18, 9.29], [5.803, 9.532, 7.498], [6.145, 2.661, 8.037], [0.892, 7.412, 6.718], [7.179, 6.339, 8.725], [8.124, 3.681, 12.661], [1.469, 3.667, 9.468], [0.175, 0.708, 11.228], [2.012, 0.276, 8.954], [4.918, 3.121, 5.721], [3.054, 5.119, 11.034], [10.025, 1.533, 5.877], [1.598, 0.824, 10.434], [0.251, 8.628, 12.743], [5.11, 4.559, 9.505], [3.613, 2.255, 6.232], [4.525, 7.1, 10.297], [7.606, 7.808, 15.686], [1.634, 9.498, 23.748], [8.64, 7.826, 24.878], [-0.099, 5.39, 23.27], [-0.113, 3.441, 22.277], [8.661, 2.495, 22.721], [-0.056, 1.822, 15.759], [8.65, 4.4, 23.776], [1.62, 7.68, 21.096], [4.94, 7.942, 21.149], [6.891, 6.582, 25.006], [1.112, 9.026, 19.427], [6.967, 0.95, 22.49], [5.138, 1.434, 24.453], [5.211, 4.458, 20.163], [5.159, 9.724, 20.026], [9.785, 8.4, 17.265], [6.717, 3.567, 18.021], [1.655, 1.126, 20.78], [3.381, 0.099, 24.285], [6.882, 0.098, 24.297], [5.138, 7.835, 24.872], [6.567, 6.16, 18.062], [3.36, 3.551, 22.012], [8.611, 9.545, 20.148], [-0.066, 8.687, 21.647], [3.393, 9.021, 25.588], [4.673, 7.322, 19.203], [8.641, 1.43, 24.469], [-0.036, -0.054, 20.516], [-0.056, 5.129, 19.537], [3.614, 0.586, 20.294], [3.401, 5.393, 23.269], [3.35, 6.205, 21.334], [1.64, 1.434, 24.451], [6.988, 6.152, 21.323], [1.629, 6.928, 23.072], [7.002, 4.911, 19.717], [3.49, 1.052, 22.478], [8.674, 1.629, 20.718], [4.07, 7.522, 13.709], [1.62, 2.385, 22.54], [5.151, 4.407, 23.766], [2.19, 7.468, 16.148], [-0.12, 0.096, 24.296], [5.131, 6.927, 23.066], [3.39, 6.58, 25.009], [8.616, 6.642, 19.388], [-0.114, 9.016, 25.597], [1.63, 6.51, 19.403], [6.874, 0.119, 20.592], [6.88, 9.019, 25.597], [6.655, 2.868, 15.404], [1.65, 4.404, 23.767], [-0.109, 6.576, 25.015], [6.956, 3.522, 22.133], [6.906, 5.391, 23.268], [-0.181, 0.895, 22.46], [4.753, 7.783, 16.486], [8.25, 5.071, 16.292], [5.14, 9.499, 23.736], [3.238, 4.648, 19.908], [3.188, 8.942, 21.314], [1.005, 7.741, 17.804], [8.55, 6.865, 17.296], [5.151, 2.506, 22.61], [1.637, 7.83, 24.877], [-0.177, 6.093, 21.312], [8.817, 3.848, 19.501], [1.503, 2.304, 17.125], [8.643, 6.923, 23.07], [8.634, 9.494, 23.751], [8.579, 7.744, 21.16], [9.024, 1.731, 14.351], [9.419, 8.134, 13.521], [5.298, 1.624, 20.749], [3.44, 2.624, 19.162], [6.79, 8.718, 21.577], [3.275, 3.509, 14.139], [0.823, 2.979, 14.494], [4.54, 8.342, 11.837], [3.624, 5.352, 18.006], [4.869, 6.483, 17.722], [1.364, 3.934, 20.031], [10.06, 0.946, 18.697], [1.517, 8.711, 13.798], [9.022, 2.564, 17.095], [3.062, 1.898, 17.65], [7.778, 7.638, 14.003], [4.878, 3.717, 15.105], [3.192, 0.302, 18.237], [5.037, 5.243, 15.996], [7.616, 3.55, 16.63], [5.647, 4.226, 13.416], [4.204, 2.362, 16.435], [3.542, 8.048, 15.263], [8.715, 1.923, 18.955], [0.807, 0.078, 15.502], [6.561, 8.294, 13.109], [7.359, 0.987, 18.688], [3.337, 9.756, 15.165]]}, "run_times": ["melt and quench of 2 cells with the learned potential PET-MAD, 64 runs (172 atoms): 3,737 to 7,446 s each on 4 vCPUs (AMD EPYC, Intel Xeon).", "r²SCAN relaxation, 128 runs (172 atoms): 113 to 1,363 s each on 16 vCPUs (AMD EPYC, Intel Xeon).", "HSE06 single point, 4 runs (172 atoms): 660 to 1,230 s each on 16 vCPUs (AMD EPYC, Intel Xeon)."]}